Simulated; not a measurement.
{"step": "CHCHCHCHCCH* → CHCHCCHCCH* + H*", "face": "Ir(100)", "about": "Part of a network of reactions for the thermal atomic layer deposition of Ir on itself. The slab was cut from the crystal at rev-vdW-DF2's lattice (a = 3.859 Å), and is 7.7 Å thick, with its lowest 60% of atoms held. In rev-vdW-DF2 its surface energy is 22% above that of the lowest face that was tried, (111). In rev-vdW-DF2's tests of this slab with Cl, CO and an adatom, a finer k-mesh than the energies' moved an energy of adsorption by up to 0.009 eV (0.5%), a wider cell (where the site was the same) by 0.02 eV (0.9%), and more held layers by 0.06 eV (3.3%), where the percentages are of those energies' mean size. This face is as it was cut. A real clean Ir(100) takes on a denser, nearly hexagonal top layer, which many adsorbates undo, and which wasn't calculated.", "method": "Plane-wave PAW DFT in our DFT code. rev-vdW-DF2 made the structures and vibrations, from starts that learned potentials proposed, and r²SCAN+rVV10, optB88-vdW and RPBE are single points on those structures. optB88-vdW is close kin to rev-vdW-DF2, so their agreement shows little, and RPBE has no dispersion, so it binds large fragments too weakly. A star marks what is adsorbed. Each fragment is alone in its cell on a clean face, where a film that grows is crowded and rough. Energies are electronic, with no zero-point energy unless they say so. The slab is Ir80, with its lowest 48 atoms held, in a cell of 1.19 nm² by 25 Å, with a dipole correction. Its k-mesh is 2×2 shifted for structures and 3×3 shifted for energies, which are extrapolated from a Gaussian smearing of 0.2 eV. Each energy had a search for lower electronic states. rev-vdW-DF2's also tested for a magnet, and the other methods have spin only where it found one. Wavenumbers are with the slab held still, so by the reduced mass the stretch of a bond to one of its atoms is too low, by up to about half where that atom is much the lighter. Reactants and products are each at their lowest found, and apart, from runs that aren't among those timed here. Atoms count as bonded within 1.22 times the sum of their covalent radii plus 0.1 Å, and hollows of different stacking aren't told apart.", "search": "The learned potential PET-MAD began 18 scans and 40 guesses with the bonds half made, and refined the lowest, which it also tried at 24 other places. Another learned potential climbed from 32 copies of the lowest tops. DFT tried 3 of the lowest paths, and a lower one may exist. Moves between sites and conformers are taken to be faster than the step. One calculator jumped between all these structures, which is the likely cause of any warning on its trajectory's energy.", "known_errors": ["Against 15 barriers of small molecules on Ru, Rh, Ir and NiAl, derived from measurements (three are those of functionals that match molecular beams, one of them RPBE), the mean absolute error was 0.41 eV (46% of the mean size) in rev-vdW-DF2, 0.50 (55%) in r²SCAN+rVV10, 0.35 (39%) in optB88-vdW and 0.16 (18%) in RPBE. On average rev-vdW-DF2 put the 7 from the gas 0.56 eV (77%) too low, the 5 splittings on the surface 0.29 eV (31%) too low and the 3 recombinations 0.28 eV (22%) too high. In rev-vdW-DF2, 29 differences between them of over 0.2 eV (0.87 on average) were 58% off, and 86% had the right sign. So rev-vdW-DF2 missed our pass mark (0.2 eV and 25%, with differences under 50% off and 85% right in sign). RPBE met it. Trends between faces are barely tested. No measured case had a halogen, a precursor or a large ligand, or was on Mo or a silicide.", "A random 162 steps were searched again on PET-MAD alone, about three times as hard and from another seed. In rev-vdW-DF2 its top was over 0.1 eV lower (about 14% of a typical barrier) in 24, and that much higher in 11. Only 10 of the lower ones were converged saddles that lead to the products, and those were at most 0.5 eV lower.", "As a test of the program alone, VASP made r²SCAN+rVV10 single points on the same structures for 1099 steps of smaller fragments without spin. Its barriers differed from our DFT code's by a mean 0.004 eV (0.6% of their mean size), and by at most 0.03."], "outcome": "The top is a saddle that was converged on DFT's forces, with a negative curvature along its mode. DFT relaxations from its two sides gave the structures before and after it. Those could stop at 0.05 eV/Å, so either may be a shelf and no true minimum.", "top_above_the_reactants_eV": {"rev-vdW-DF2": 0.67, "r²SCAN+rVV10": 0.64, "optB88-vdW": 0.78, "RPBE": 0.75, "range": "0.14 eV, 20% of their mean size (0.14 eV without RPBE)"}, "reaction_energy_eV": {"rev-vdW-DF2": -0.09, "r²SCAN+rVV10": -0.19, "optB88-vdW": -0.01, "RPBE": -0.01, "range": "0.18 eV, of values near zero (0.18 eV without RPBE)", "signs": "too near zero to tell"}, "rates": {"about": "By transition-state theory, at kT/h over the highest in free energy of the top and the two sides, with no tunnelling, diffusion or count of equivalent paths. Where two fragments meet, a constant is per site, and is to be multiplied by both coverages. The adsorbate's atoms vibrate harmonically on a rigid slab, with imaginary modes and those under 50 cm⁻¹ raised to that, which understates the entropy of what is loosely bound.", "°C": [200, 300, 400], "forward": {"rev-vdW-DF2_zero_point_change_to_the_top_eV": -0.19, "rev-vdW-DF2_prefactor_over_the_top_at_300_°C_per_s": "9.5e+12", "log10_rate_constant_per_s": {"rev-vdW-DF2": [7.7, 8.7, 9.4], "r²SCAN+rVV10": [8.1, 9.0, 9.7], "optB88-vdW": [6.6, 7.8, 8.7], "RPBE": [6.9, 8.0, 8.8], "range": [1.5, 1.2, 1.0], "range_without_RPBE": [1.5, 1.2, 1.0]}}, "backward": {"rev-vdW-DF2_zero_point_change_to_the_top_eV": 0.0, "rev-vdW-DF2_prefactor_over_the_top_at_300_°C_per_s": "7.1e+12", "log10_rate_constant_per_s": {"rev-vdW-DF2": [4.7, 6.1, 7.2], "r²SCAN+rVV10": [4.0, 5.6, 6.7], "optB88-vdW": [4.5, 6.0, 7.0], "RPBE": [4.8, 6.2, 7.2], "range": [0.8, 0.6, 0.5], "range_without_RPBE": [0.7, 0.5, 0.5]}}}, "in_rev-vdW-DF2": {"apart": {"CHCHCHCHCCH*": "C to 2 Ir (×3); C to 1 Ir (×3)", "CHCHCCHCCH*": "C to 2 Ir (×4); C to 1 Ir (×2)", "H*": "H to 2 Ir"}, "along_the_path": {"before": {"eV_against_the_top_on_the_structures_mesh": -0.02, "parting_C6–H7_Å": 1.21, "bonded": "C to 2 Ir (×4); C to 1 Ir (×2); H to 1 Ir"}, "top": {"eV_against_the_top_on_the_structures_mesh": 0.0, "parting_C6–H7_Å": 1.39, "bonded": "C to 2 Ir (×4); C to 1 Ir (×2); H to 1 Ir"}, "after": {"eV_against_the_top_on_the_structures_mesh": -0.68, "parting_C6–H7_Å": 2.83, "bonded": "C to 2 Ir (×4); C to 1 Ir (×2); H to 2 Ir"}}, "at_the_top": {"bonds_to_the_slab_Å": {"C1–Ir(s)": [2.16, 2.17], "C3–Ir(s)": [2.0, 2.12], "C4–Ir(s)": [2.28], "C6–Ir(s)": [2.15, 2.17], "H7–Ir(s)": [1.69], "C8–Ir(s)": [2.23], "C10–Ir(s)": [2.11, 2.12]}, "own_bonds_Å": {"C1–C3": 1.48, "C3–C4": 1.45, "C4–C6": 1.51, "C6–H7": 1.39, "C6–C8": 1.45, "C8–C10": 1.49}, "bader_charge_e": -0.75, "bader_charges_e": {"C1": -0.22, "C3": -0.25, "C4": -0.05, "C6": -0.22, "C8": -0.06, "C10": -0.25}, "work_function_eV": {"clean": 5.81, "with_it": 4.91}, "d_band_centre_of_the_bonded_atoms_when_clean_eV": -2.02, "largest_move_of_a_slab_atom_Å": 0.18, "wavenumbers_cm-1": "516i 202 302 314 333 384 414 427 477 489 529 579 596 629 696 722 740 822 864 927 978 1012 1072 1139 1146 1188 1300 1319 1840 2961 2963 3007 3018", "structure_Å": "C1 0.00 0.00 1.54; H2 -0.46 -0.06 2.54; C3 1.47 0.12 1.42; C4 2.65 -0.52 1.96; H5 2.58 -1.21 2.81; C6 4.03 -0.03 1.59; H7 4.10 1.35 1.73; C8 5.28 -0.64 1.99; H9 5.26 -1.39 2.80; C10 6.62 -0.11 1.64; H11 7.35 -0.14 2.46; Ir(s) -0.93 1.33 0.10; Ir(s) -0.90 -1.34 0.10; Ir(s) 1.73 1.49 -0.02; Ir(s) 1.80 -1.49 0.07; Ir(s) 4.41 1.49 0.08; Ir(s) 4.50 -1.46 0.07; Ir(s) 7.13 1.30 0.14; Ir(s) 7.22 -1.39 0.05"}}, "run_times": ["a search for a fragment's poses with the learned potential PET-MAD (91 atoms): 907 s on 16 vCPUs (Intel Xeon).", "a search for a step's saddles with the learned potential PET-MAD (91 atoms): 977 s on 16 vCPUs (Intel Xeon).", "rev-vdW-DF2 search for a saddle and its ends in our DFT code, with the learned potential PET-MAD choosing the steps (91 atoms): 1,053 s on 16 vCPUs (AMD EPYC).", "rev-vdW-DF2 relaxation of a slab in our DFT code (80 atoms): 58 s on 16 vCPUs (Intel Xeon).", "rev-vdW-DF2 single point on a slab in our DFT code, with a search for lower electronic states, 3 runs (80 to 91 atoms): 29 to 724 s each on 16 vCPUs (AMD EPYC, Intel Xeon).", "r²SCAN+rVV10 single point on a slab in our DFT code, with a search for lower electronic states, 2 runs (80 to 91 atoms): 193 to 349 s each on 16 vCPUs (AMD EPYC, Intel Xeon).", "optB88-vdW single point on a slab in our DFT code, with a search for lower electronic states, 2 runs (80 to 91 atoms): 49 to 102 s each on 16 vCPUs (AMD EPYC).", "RPBE single point on a slab in our DFT code, with a search for lower electronic states, 2 runs (80 to 91 atoms): 56 to 233 s each on 16 vCPUs (AMD EPYC, Intel Xeon).", "searches for saddles and their ends with a learned potential, and not DFT (91 atoms): 25 s on one shared H100.", "rev-vdW-DF2 force constants of an adsorbate by finite differences in our DFT code, 2 runs (91 atoms): 840 to 2,601 s each on 16 vCPUs (AMD EPYC, Intel Xeon)."]}